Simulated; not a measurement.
{"formula": "TiFeRuSi", "space_group": "F-43m", "property": "point defect", "of": {"defect": "Ru vacancy"}, "method": {"name": "HSE06 supercell at one k-point, with the atoms held where r²SCAN left them after a search in PBEsol, and corrected for its size", "program": "VASP 6.6.1, with our DFT code for the band gap and the permittivities, and pydefect 0.10.1 for the correction"}, "notes": ["Charges from +2 to −2 were calculated, in a supercell of 64 atoms whose images lie 10.1 Å apart. There, at one mean-value k-point, away from Γ, VASP relaxed eight defect structures with PBEsol, and then, with r²SCAN, the best at each charge that the defect held. A relaxation stops, often at its first step in the second functional, once it is predicted to gain under 4 meV more in the first or 8 meV in the second, and that gain is counted. One that runs out of steps may have up to 50 meV left. The size correction (after Kumagai and Oba) uses a static permittivity of 52.", "VASP then ran HSE06 on one of the defect's structures and on the perfect cell, with the atoms held. Those are the states that were stable in r²SCAN or might become so, and the hybrid hasn't tested any other charge. The valence-band top is the perfect cell's highest level, moved by r²SCAN's step from its k-point to the true top, and the gap of 1.4 eV is HSE06's by our DFT code.", "HSE06 may make the gap of a non-magnetic compound of Fe far too wide, as it does pyrite's by over 1 eV, so levels may lie nearer one edge or both than is given.", "The remaining notes are on the crystal's structure and ground state.", "r²SCAN puts the magnetic metals Cr, Fe and Co too low in energy beside many of their compounds, so one that has been made can seem unstable, most of all where that element is among its competing phases.", "In an intermetallic compound, boride, carbide or silicide of a transition metal, the gap in r²SCAN can be too wide as well as too narrow."], "caution": "Some of these results are doubtful; see the notes after them.", "values": {"host_band_gap_eV": 1.37, "stable_charges": null, "transition_levels": [{"charges": "0/-1", "above_valence_band_eV": null, "below_conduction_band_eV": null}, {"charges": "-1/-2", "above_valence_band_eV": null, "below_conduction_band_eV": null}]}, "structure": {"cell": {"a": 5.821}, "sites": [["Ti", "4a", 0, 0, 0], ["Fe", "4c", 0.25, 0.25, 0.25], ["Ru", "4d", 0.75, 0.75, 0.75], ["Si", "4b", 0.5, 0.5, 0.5]], "relaxed_in": "r²SCAN", "starting_structure": "a calculated one from the Open Quantum Materials Database"}, "ground_state": {"method": "r²SCAN", "program": "our DFT code", "energy_above_hull_meV_per_atom": 39, "magnetic_order": "none"}, "notes_on_the_results": {"notes": ["As the Fermi level rises through the gap, the defect's charge seems to go from 0 to −1, then −2. (0/−1) isn't settled: at a charge of 0, a further hole may well be held like the one before it, but this method can't show by how much. (−1/−2) isn't settled: at a charge of −1, its hole might trap itself in so polar a crystal, and no distortion that would trap it was calculated. It isn't known whether the defect can turn positive.", "Counting from the valence-band top, the study from r²SCAN's energies, in the same gap, has (0/−1) not settled; (−1/−2) not settled. Not all of that study's levels are settled.", "At a charge of −2, its 4 nearest Ti (at first 2.52 Å away) move about 0.25 Å inwards, its 4 nearest Si (at first 2.52 Å away) move by under 0.05 Å on average, and its 6 nearest Fe (at first 2.91 Å away) move by under 0.05 Å on average."], "on_the_method": {"known_error": "This sort of defect wasn't checked systematically, but donors' levels deeper than 0.1 eV were 0.3 eV from measured ones on average, and anion vacancies' 0.5 eV."}}, "run_times": {"this_property": ["Our DFT code, r²SCAN single point (4 atoms, 6×6×6 k-mesh): 5 s on 4 vCPUs (AMD EPYC).", "Our DFT code, HSE06 single point with band energies (4 atoms, 7×7×7 k-mesh, bands at 2 k-points): 20 s on 16 vCPUs (AMD EPYC).", "Our DFT code, r²SCAN single point with band energies (4 atoms, 7×7×7 k-mesh, bands at 4 k-points): 5 s on 4 vCPUs (AMD EPYC).", "Our DFT code, r²SCAN DFPT Γ-point phonons, permittivity and Born charges with their ground state (4 atoms, 9×9×9 k-mesh, further k-points of its own for the field's response): 31 s on 4 vCPUs (AMD EPYC).", "pydefect, finite-size charge corrections, 8 runs: 2 to 3 s each on 4 vCPUs, summing to 22 s.", "Its runs, timed or not, include those on the perfect crystal, and the semilocal search for the defect's structures."]}}